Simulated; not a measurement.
{"formula": "C24H18Cl2N2PdS2", "space_group": "P-1", "property": "electric field gradients and quadrupole couplings", "method": {"name": "r²SCAN+rVV10", "program": "dft", "known_error": "In our tests on 74 crystals, 83 quadrupole couplings of various elements lay typically 10% from the measured ones, and within 25% four times in five, though small ones can be far off."}, "notes": ["The gradients are for atoms at rest. Vzz is the tensor's principal value of largest size. A coupling is the size of eQVzz/h, for the isotope's tabulated quadrupole moment Q (Stone, IAEA, INDC(NDS)-0833, 2021). A site's number counts its element's sites in the structure's order.", "Our tests had no ²H, and no ¹⁴N in a molecule. Where water or a CH₃, NH₃ or NH₄ group turns, a measured coupling is an average, and can be far smaller."], "caution": "Some of these results are doubtful; see the notes after them.", "values": {"sites": {"N": {"Vzz_1e21_V_per_m2": -8.09, "asymmetry": 0.29, "isotope": "14N", "quadrupole_coupling_size_MHz": 4.0, "highest_NQR_line_MHz": 3.29}, "H1": {"Vzz_1e21_V_per_m2": 3.19, "asymmetry": 0.21, "isotope": "2H", "quadrupole_coupling_size_MHz": 0.22, "highest_NQR_line_MHz": 0.177}, "H2": {"Vzz_1e21_V_per_m2": 2.83, "asymmetry": 0.09, "isotope": "2H", "quadrupole_coupling_size_MHz": 0.195, "highest_NQR_line_MHz": 0.151}, "H3": {"Vzz_1e21_V_per_m2": 2.81, "asymmetry": 0.06, "isotope": "2H", "quadrupole_coupling_size_MHz": 0.194, "highest_NQR_line_MHz": 0.148}, "H4": {"Vzz_1e21_V_per_m2": 2.84, "asymmetry": 0.09, "isotope": "2H", "quadrupole_coupling_size_MHz": 0.196, "highest_NQR_line_MHz": 0.152}, "H5": {"Vzz_1e21_V_per_m2": 2.93, "asymmetry": 0.08, "isotope": "2H", "quadrupole_coupling_size_MHz": 0.203, "highest_NQR_line_MHz": 0.156}, "H6": {"Vzz_1e21_V_per_m2": 2.86, "asymmetry": 0.09, "isotope": "2H", "quadrupole_coupling_size_MHz": 0.198, "highest_NQR_line_MHz": 0.153}, "H7": {"Vzz_1e21_V_per_m2": 2.92, "asymmetry": 0.06, "isotope": "2H", "quadrupole_coupling_size_MHz": 0.202, "highest_NQR_line_MHz": 0.154}, "H8": {"Vzz_1e21_V_per_m2": 2.85, "asymmetry": 0.08, "isotope": "2H", "quadrupole_coupling_size_MHz": 0.197, "highest_NQR_line_MHz": 0.151}, "H9": {"Vzz_1e21_V_per_m2": 2.92, "asymmetry": 0.07, "isotope": "2H", "quadrupole_coupling_size_MHz": 0.202, "highest_NQR_line_MHz": 0.155}, "Pd": {"Vzz_1e21_V_per_m2": null}, "C1": {"Vzz_1e21_V_per_m2": 2.03, "asymmetry": 0.52}, "C2": {"Vzz_1e21_V_per_m2": 3.51, "asymmetry": 0.08}, "C3": {"Vzz_1e21_V_per_m2": -2.54, "asymmetry": 0.49}, "C4": {"Vzz_1e21_V_per_m2": 2.29, "asymmetry": 0.2}, "C5": {"Vzz_1e21_V_per_m2": -2.01, "asymmetry": 0.97}, "C6": {"Vzz_1e21_V_per_m2": -2.56, "asymmetry": 0.48}, "C7": {"Vzz_1e21_V_per_m2": 2.79, "asymmetry": 0.32}, "C8": {"Vzz_1e21_V_per_m2": 1.99, "asymmetry": 0.45}, "C9": {"Vzz_1e21_V_per_m2": -1.99, "asymmetry": 0.86}, "C10": {"Vzz_1e21_V_per_m2": 3.1, "asymmetry": 0.13}, "C11": {"Vzz_1e21_V_per_m2": 2.86, "asymmetry": 0.28}, "C12": {"Vzz_1e21_V_per_m2": 2.39, "asymmetry": 0.1}, "S": {"Vzz_1e21_V_per_m2": -16.8, "asymmetry": 0.68, "isotope": "33S", "quadrupole_coupling_size_MHz": 28.1, "highest_NQR_line_MHz": 15.1}, "Cl": {"Vzz_1e21_V_per_m2": 17.6, "asymmetry": 0.21, "Vzz_axis": "towards a neighbouring Pd", "isotope": "35Cl", "quadrupole_coupling_size_MHz": 34.7, "highest_NQR_line_MHz": 17.5}}}, "structure": {"cell": {"a": 7.416, "b": 8.875, "c": 8.757, "alpha": 70.45, "beta": 80.53, "gamma": 87.2}, "sites": [["N", "2i", 0.1652, 0.5934, 0.883], ["H", "2i", 0.1308, 0.4875, 0.8734], ["H", "2i", 0.0944, 0.5874, 0.6018], ["H", "2i", 0.1311, 0.8117, 0.3412], ["H", "2i", 0.2221, 0.3259, 0.1115], ["H", "2i", 0.2508, 0.0743, 0.3251], ["H", "2i", 0.3205, 0.1115, 0.5797], ["H", "2i", 0.3907, 0.2971, 0.3419], ["H", "2i", 0.4819, 0.8031, 0.1711], ["H", "2i", 0.4717, 0.4646, 0.6323], ["Pd", "1a", 0, 0, 0], ["C", "2i", 0.1441, 0.7027, 0.5957], ["C", "2i", 0.1672, 0.8289, 0.4492], ["C", "2i", 0.1849, 0.7215, 0.739], ["C", "2i", 0.2337, 0.9762, 0.4405], ["C", "2i", 0.2473, 0.8717, 0.7297], ["C", "2i", 0.2535, 0.5803, 0.0135], ["C", "2i", 0.2733, 0.9974, 0.5811], ["C", "2i", 0.2765, 0.4297, 0.128], ["C", "2i", 0.3249, 0.7144, 0.0342], ["C", "2i", 0.3711, 0.4148, 0.256], ["C", "2i", 0.4235, 0.698, 0.1608], ["C", "2i", 0.4476, 0.548, 0.2718], ["S", "2i", 0.2847, 0.9089, 0.9077], ["Cl", "2i", 0.1094, 0.2506, 0.8231]], "relaxed_in": "r²SCAN+rVV10", "starting_structure": "a measured one from the Crystallography Open Database"}, "ground_state": {"method": "r²SCAN+rVV10", "program": "dft", "energy_above_hull_meV_per_atom": 216, "magnetic_order": "none"}, "notes_on_the_results": {"notes": ["In 10²¹ V/m², Vzz comes out as −7.33 (asymmetry 0.95) at Pd. That isn't given as a value, since it's what is left of large parts that cancel, on which our codes have disagreed.", "By Löwdin's projections, Cl's p orbital along the axis of Vzz holds 1.67 electrons, and the two across it 1.95 each on average. These counts move charge from anions to cations, so they compare only between sites with like neighbours, and to about 0.03 electron. In our tests such counts followed large changes of a gradient, but not always those of about 10%.", "Where the asymmetry is near 1, Vzz's sign and axis say little.", "The remaining notes are on the crystal's structure and ground state.", "In our tests on crystals of molecules, so narrow a gap in r²SCAN+rVV10 was typically 25 to 40% narrower than HSE06's."]}, "run_times": {"this_property": ["r²SCAN+rVV10 single point with electric field gradients (49 atoms, 80 k-points): 16 s on 16 vCPUs (AMD EPYC).", "r²SCAN+rVV10 single point (49 atoms, 80 k-points): 45 s on 16 vCPUs (Intel Xeon).", "Together these used 16 vCPU-minutes."]}}